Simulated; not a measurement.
{"formula": "YScSbSe", "space_group": "R3m", "property": "plasma frequency and Fermi velocity", "method": {"name": "r²SCAN+rVV10", "program": "The DFT code and BoltzTraP2 26.3.1", "known_error": "In our tests on 28 metals, its plasma frequencies missed the measured ones by 13% in the median and were mostly too high, most of all in the magnets Fe and FeSn, at 1.7 and 2.6 times the measured."}, "notes": ["BoltzTraP2 interpolated the bands from 213 irreducible k-points. The sums over the Fermi surface are at 300 K, without spin–orbit coupling. The plasma frequency is Drude's, unscreened. All electrons are taken to have one mean free path λ, which isn't calculated. Correlations that make electrons heavier are left out.", "These are the figures of the magnetic order that is given, and can change much with that order."], "caution": "The crystal's structure or ground state is in some doubt; see the notes after the results.", "values": {"plasma_frequency_eV": 2.47, "rms_fermi_velocity_1e5_m_per_s": 3.52, "resistivity_times_mean_free_path_1e-16_ohm_m2": 30.0, "lowest_plasma_frequency_eV": 1.98, "highest_plasma_frequency_eV": 2.69, "resistivity_times_mean_free_path_along_best_axis_1e-16_ohm_m2": 26.0, "resistivity_times_mean_free_path_along_worst_axis_1e-16_ohm_m2": 43.3, "spin_polarisation_of_current_percent": -4}, "structure": {"cell": {"a": 4.025, "c": 21.189}, "sites": [["Y", "3a", 0, 0, 0], ["Sc", "3a", 0, 0, 0.1774], ["Sb", "3a", 0, 0, 0.7614], ["Se", "3a", 0, 0, 0.581]], "relaxed_in": "r²SCAN+rVV10", "starting_structure": "a calculated one from the Alexandria database"}, "ground_state": {"method": "r²SCAN+rVV10", "program": "dft", "energy_above_hull_meV_per_atom": 104, "magnetic_order": "ferromagnetic", "kind_of_order_is_decided_in_this_method": false}, "notes_on_the_results": {"notes": ["The plasma frequency is 2.69 eV in the ab plane and 1.98 along c, with a root mean square of 2.47.", "The resistivity times λ is 26.0 × 10⁻¹⁶ Ω m² in the ab plane and 43.3 along c, with a harmonic mean of 30.0.", "The mean plasma frequency is 1.71 eV for the majority spin and 1.78 eV for the minority spin, which add in squares. In these sums the two spins have 0.29 and 0.18 states per eV and atom, with root-mean-square velocities of 3.12 and 4.05 × 10⁵ m/s. With one relaxation time, the current's spin polarisation is 4%, in favour of the minority spin.", "The remaining notes are on the crystal's structure and ground state.", "The magnetic order is undecided, since a rougher run with opposed spins, which are slight within the atomic spheres, ended near or below parallel spins and wasn't followed up. DFT often gives a metal weak moments that the real one lacks, so this one's may not be real."]}, "run_times": {"this_property": ["r²SCAN+rVV10 single point with band energies, 3 runs (4 atoms, 2,704 k-points, spin-polarised): from 17 s (bands at 98 k-points) to 20 s (bands at 320 k-points) on 16 vCPUs (AMD EPYC), summing to 54 s.", "BoltzTraP2, band interpolation and Boltzmann transport, 2 runs (4 atoms, 6 bands): 3 s (98 irreducible k-points) and 3 s (213 irreducible k-points) on 4 vCPUs (Intel Xeon).", "Together these used 15 vCPU-minutes."]}}